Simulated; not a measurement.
{"formula": "HfNbC2", "space_group": "R-3m", "property": "Bader charges", "method": {"name": "r²SCAN, with Bader's analysis of the density", "program": "our DFT code", "known_error": "In our tests on over 100 crystals, our DFT code's and VASP's mean charges of an element differed by 0.01 e in the median, and by about 0.3 e at most, in perchlorates, where our DFT code's match a calculation with all the electrons."}, "notes": ["A Bader charge is not an oxidation state: in a salt it's usually smaller, and in an alloy it also counts how the atoms share the space.", "Our own script averages the atoms' charges, and gives any maximum of the density on a bond between two like atoms of a non-metal or metalloid to those atoms.", "Electrons between the atoms, as in an electride, count as an atom's unless the density has a maximum there.", "The values leave out spin–orbit coupling."], "structure": {"cell": {"a": 3.218, "c": 15.81}, "sites": [["Hf", "3a", 0, 0, 0], ["Nb", "3b", 0, 0, 0.5], ["C", "6c", 0, 0, 0.2477]], "relaxed_in": "r²SCAN", "starting_structure": "a calculated one from the Materials Project"}, "values": {"mean_charges_e": {"Hf": 2.03, "Nb": 1.88, "C": -1.96}, "mean_basin_volumes_Å3": {"Hf": 10.9, "Nb": 11.0, "C": 12.7}}, "ground_state": {"method": "r²SCAN", "program": "our DFT code", "energy_above_hull_meV_per_atom": 0, "magnetic_order": "none"}, "run_times": {"this_property": ["Our DFT code, r²SCAN single point with Bader charges (4 atoms, 5,324 k-points): 9 s on 4 vCPUs (AMD EPYC)."]}}